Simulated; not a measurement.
{"formula": "Al2Ge2O7", "space_group": "P2_1/c", "property": "effective masses", "method": {"name": "r²SCAN without spin–orbit coupling or phonons, as the bare bands' conductivity masses, averaged over each edge's carriers at 300 K", "program": "The DFT code and BoltzTraP2 26.3.1", "known_error": "In our tests against HSE06 with spin–orbit coupling, r²SCAN's mean masses were 8% off for the electrons of 12 semiconductors and 13% off for the holes of nine, which were mostly too light."}, "notes": ["A carrier's mass is the harmonic mean over directions.", "The distance to the next band is the least at one k-point, among the states within 0.1 eV of the edge.", "The remaining notes are on the crystal's structure and ground state.", "The gap in r²SCAN is typically 20 to 30% too narrow, by our tests."], "values": {"electron_mass_mₑ": 0.4, "electron_masses_by_direction_mₑ": {"normal to the bc plane": 0.36, "along b": 0.41, "along c": 0.44}, "electron_density_of_states_mass_mₑ": 0.4, "effective_density_of_conduction_states_at_300_K_per_cm3": 6.3e+18, "conduction_bottom_at": "Γ", "distance_to_the_next_conduction_band_eV": 1.81, "hole_mass_mₑ": 2.5, "hole_masses_by_direction_mₑ": {"at 34° from c": 1.0, "along b": 6.1, "at 34° from the normal to the bc plane": 12}, "hole_density_of_states_mass_mₑ": 6.4, "effective_density_of_valence_states_at_300_K_per_cm3": 4e+20, "valence_top_at": "Γ", "distance_to_the_next_valence_band_eV": 0.0}, "structure": {"cell": {"a": 4.972, "b": 9.604, "c": 5.405, "beta": 104.47}, "sites": [["Al", "4e", 0.335, 0.1912, 0.6622], ["Ge", "4e", 0.1613, 0.6017, 0.3199], ["O", "2a", 0, 0, 0], ["O", "4e", 0.1016, 0.2194, 0.3303], ["O", "4e", 0.3067, 0.0092, 0.6436], ["O", "4e", 0.4306, 0.7113, 0.4969]], "relaxed_in": "r²SCAN", "starting_structure": "a calculated one from the Alexandria database"}, "ground_state": {"method": "r²SCAN", "program": "dft", "energy_above_hull_meV_per_atom": 73, "magnetic_order": "none"}, "notes_on_the_results": {"notes": ["The remaining notes are on the crystal's structure and ground state.", "Another structure of this formula, a measured one (COD 1001676) in space group C2/c, lies 45 meV per atom below the crystal."]}, "run_times": {"this_property": ["r²SCAN single point with band energies, 6 runs (22 atoms, 40 k-points): from 8 s (bands at 46 k-points) to 16 s (bands at 320 k-points) on 16 vCPUs (AMD EPYC), summing to 69 s.", "BoltzTraP2, band interpolation and Boltzmann transport (22 atoms, 7 bands, 638 irreducible k-points): 31 s on 4 vCPUs (AMD EPYC).", "Together these used 20 vCPU-minutes."]}}